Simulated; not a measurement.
{"formula": "WO3", "space_group": "Pbcn", "property": "relaxed structure and ground state", "method": {"name": "PBE0", "program": "dft", "in_general": "The crystal is relaxed with density functional theory in a plane-wave PAW code, using PBE0, a hybrid functional with a quarter of exact exchange, with spin. DFT starts from a learned potential's guess (PET-MAD or PET-OMat) where that lies near the starting structure, and from the starting structure too where the guess goes far. A few collinear magnetic orders are tried wherever a moment survives, and the relaxation keeps the starting symmetry unless such an order lowers it. All this is at 0 K, for perfectly ordered crystals, without zero-point energy, spin–orbit coupling, a Hubbard U or long-range dispersion forces. Here r²SCAN relaxes each crystal first and searches its magnetic orders. PBE0 then relaxes it again on a coarser k-mesh, and its energy is corrected to the usual mesh by the change that r²SCAN shows between the two. In HSE06, where we tested it, that leaves an error of about 2 meV per atom in an insulator, and up to 20 in a metal. Where both functionals give a crystal no moments and a gap of over 0.15 eV, and r²SCAN shows that the coarser mesh displaces its structure, that is corrected in the same way.", "caveats": ["PBE0 is meant for wide gaps. In our tests, those that it put under 5 eV were 0.5 eV too wide on average, though ZnO's and AgCl's were a little too narrow."]}, "values": {"volume_Å3_per_atom": 13.88, "density_g_per_cm3": 6.93, "formation_energy_eV_per_atom": -2.13, "band_gap_eV": 3.43, "magnetic_order": "none"}, "structure": {"cell": {"a": 7.421, "b": 7.817, "c": 7.657}, "sites": [["W", "8d", 0.2497, 0.2189, 0.0304], ["O", "8d", 0.0003, 0.2489, 0.4952], ["O", "8d", 0.2452, 0.2541, 0.7594], ["O", "8d", 0.249, 0.4963, 0.0138]], "relaxed_in": "PBE0", "starting_structure": "a measured one from the Crystallography Open Database", "before_relaxation": {"space_group": "P2_1/c", "cell": {"a": 7.306, "b": 7.54, "c": 10.527, "beta": 133.06}, "sites": [["W", "4e", 0.0269, 0.0353, 0.2807], ["W", "4e", 0.4606, 0.5269, 0.7141], ["O", "4e", 0.0219, 0.2432, 0.7318], ["O", "4e", 0.2088, 0.016, 0.9944], ["O", "4e", 0.2219, 0.0383, 0.5046], ["O", "4e", 0.2813, 0.5364, 0.2839], ["O", "4e", 0.2919, 0.535, 0.7894], ["O", "4e", 0.4992, 0.7395, 0.2152]]}}, "measured": ["The calculation began from the structure of COD 2106382 (Loopstra and Rietveld, Acta Crystallographica B 25, 1420, 1969)."], "notes_on_the_results": {"notes": ["Relaxed WO₃: space group Pbcn, which is within 0.1 Å of space group Pbcm, 32 atoms in the primitive cell, 13.88 Å³ per atom, 6.93 g/cm³", "The crystal began in space group P2_1/c with 32 atoms in the primitive cell, and ended within 0.03 Å of this higher symmetry.", "Neighbours: W has 6 O at 1.74 to 2.17 Å [WO₆ octahedron, uneven bonds, angles 79 to 101°]. O1 has 2 W at 1.88 and 1.89 Å (178° apart). O2 has 2 W at 1.77 and 2.09 Å (178° apart). O3 has 2 W at 1.74 and 2.17 Å (172° apart). The shortest W–W distance is 3.77 Å.", "The strongest bonds, judged by their lengths, form a three-dimensional network, which would be layers without the W–O bonds of 2.17 Å or more.", "DFT ends in this structure both from the starting structure and from a learned potential's guess. Those two relaxations were in r²SCAN, from whose result PBE0 went on.", "Formation energy: −2.130 eV per atom, from bcc W (space group Im-3m) and O₂ molecules.", "Magnetism: no moments.", "r²SCAN had relaxed the crystal to 13.41 Å³ per atom.", "Band gap (PBE0): 3.43 eV. Whether it is direct is left open, since the calculated cell is nearly 2 copies of a smaller one, whose bands it folds together. On this structure r²SCAN's gap is 1.80 eV. PBE0 is meant for wide gaps. In our tests, those that it put under 5 eV were 0.5 eV too wide on average, though ZnO's and AgCl's were a little too narrow."]}, "run_times": {"this_calculation": ["The learned potential PET-MAD, first guess at the structure, which DFT may not use (32 atoms): 19 s on 4 vCPUs (Intel Xeon).", "r²SCAN single point, 4 runs (32 atoms): from 7 s (24 k-points, spin-polarised) to 20 s (96 k-points) on 16 vCPUs, summing to 55 s.", "r²SCAN single point (32 atoms, 16 k-points): 20 s on 4 vCPUs (Intel Xeon).", "r²SCAN relaxation, 2 runs (32 atoms, 3×3×3 k-mesh): 10 s (6 steps) and 35 s (9 steps) on 16 vCPUs (Intel Xeon).", "PBE0 relaxation (32 atoms, 16 k-points, 9 steps): 3.9 min on 16 vCPUs (AMD EPYC).", "r²SCAN single point with band energies, 2 runs (32 atoms, 3×3×3 k-mesh): 10 s (bands at 46 k-points) and 12 s (bands at 5 k-points) on 16 vCPUs (AMD EPYC).", "PBE0 single point (32 atoms, 3×3×3 k-mesh): 1.7 min on 16 vCPUs (Intel Xeon).", "Together these used 2.1 vCPU-hours."]}}